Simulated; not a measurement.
{"series": "decomposition of an adsorbed fragment, as the crystal changes (reaction: SiH₂CH₃* → SiH(CH₃)* + H*; face: (001)-2×1; cover of the other sites: none; site: neighbouring atoms of two dimers in one row; other atom's group: H)", "what_changes": "the crystal", "about": "These values are gathered from the members' own records, and the series may have further members that aren't given here. A pair of members is compared in the methods that have both. The methods disagree on it if two put it in opposite orders, each by more than any stated margin, and it's otherwise too close to tell if one is within that margin. Signs are counted likewise. A percentage is null where the mean size is within the margin. Agreement between methods doesn't show that they're right.", "quantities": [{"quantity": "the reaction energy, in eV", "methods_and_checks": ["Plane-wave PAW DFT on slabs in the DFT code, with no zero-point terms. A learned potential proposed the structures, r²SCAN+rVV10 converged them, and any other method is a single point on those. This sort of step missed our check against measurements. Against a barrier that we estimated from the measured lifetime of SiH₃ on Si(001) and an assumed prefactor, with zero-point terms added and the lowest of our mechanisms, r²SCAN+rVV10 was 0.34 eV too low (36% of its size). On the same structures the error was 0.34 eV (37%) in HSE06-D3(BJ), 0.53 eV (56%) in rev-vdW-DF2, 0.40 eV (43%) in RPBE. RPBE has no dispersion term, so can put a state that dispersion binds, as it does a large adsorbed molecule, far too high. The methods' agreement is therefore also counted without it."], "members": [{"member": "Ge, at neighbouring atoms of two dimers in one row (Ge–SiH₂CH₃ and Ge–H)", "note": "Its own record lists a doubt.", "r²SCAN+rVV10": -0.09, "HSE06-D3(BJ)": 0.04, "rev-vdW-DF2": 0.33, "RPBE": 0.36}, {"member": "Si, at neighbouring atoms of two dimers in one row (Si–SiH₂CH₃ and Si–H)", "note": "Its own record lists a doubt. In one of its states a bare dimer is flat, and the methods disagree on what that costs.", "r²SCAN+rVV10": -0.9, "HSE06-D3(BJ)": -0.8, "rev-vdW-DF2": -0.63, "RPBE": -0.51}], "agreement": {"margin": 0.03, "all methods but RPBE": {"on_each_member's_sign": {"agree": 1, "disagree": 1}, "on_each_pair's_order": {"agree": 1, "disagree": 0}}, "all methods": {"on_each_member's_sign": {"agree": 1, "disagree": 1}, "on_each_pair's_order": {"agree": 1, "disagree": 0}}, "HSE06-D3(BJ) against r²SCAN+rVV10": {"on_each_member's_sign": {"agree": 1, "disagree": 1}, "on_each_pair's_order": {"agree": 1, "disagree": 0}, "mean_difference": 0.115, "mean_absolute_difference_as_percent_of_the_mean_size": 23.2, "mean_absolute_difference_in_changes_between_members_as_percent_of_their_mean_size": 3.7}, "rev-vdW-DF2 against r²SCAN+rVV10": {"on_each_member's_sign": {"agree": 1, "disagree": 1}, "on_each_pair's_order": {"agree": 1, "disagree": 0}, "mean_difference": 0.345, "mean_absolute_difference_as_percent_of_the_mean_size": 69.7, "mean_absolute_difference_in_changes_between_members_as_percent_of_their_mean_size": 18.5}, "RPBE against r²SCAN+rVV10": {"on_each_member's_sign": {"agree": 1, "disagree": 1}, "on_each_pair's_order": {"agree": 1, "disagree": 0}, "mean_difference": 0.42, "mean_absolute_difference_as_percent_of_the_mean_size": 84.8, "mean_absolute_difference_in_changes_between_members_as_percent_of_their_mean_size": 7.4}}}]}